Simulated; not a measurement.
{"formula": "La6SnGe", "space_group": "P4/mmm", "property": "Mössbauer parameters", "of": {"nucleus": "119Sn"}, "method": {"name": "r²SCAN", "program": "dft", "known_error": "In our tests its isomer shifts missed 27 measured ones by 0.12 mm/s on average, and its splittings were typically a quarter off, and too large for tin(II)."}, "notes": ["The parameters are for atoms at rest. Velocities are for the γ ray of 23.87 keV. The splitting has the sign of eQVzz, for the excited level's tabulated quadrupole moment Q of −132 mb (Stone, IAEA, INDC(NDS)-0833, 2021).", "The hyperfine field rests on the calculated magnetic order, leaves out its orbital and dipolar parts, and isn't given as a value. At Sb in Pd₂MnSb it was 15% too large (Phys. Rev. C 13, OSTI 7362589).", "The isomer shift is against CaSnO₃ or SnO₂, from the density at the nucleus by a straight line that is fitted to the measured shifts of 27 sites. How well it ranks similar crystals hasn't been tested.", "Spin–orbit coupling is left out, which can move the gradients at and beside Sn. In our tests it moved some heavy elements' by next to nothing, and Bi's in Bi₂Se₃ by over half.", "The gradients are those of the magnetic state, whose order, uneven filling of the orbitals or slight distortion can give a site a gradient or an asymmetry that the structure's symmetry forbids."], "caution": "The crystal's structure or ground state is in some doubt; see the notes after the results.", "values": {"sites": {"Sn": {"isomer_shift_mm_per_s": 1.78, "quadrupole_splitting_mm_per_s": -0.08, "Vzz_1e21_V_per_m2": 0.97, "asymmetry": 0, "Vzz_axis": "along c", "contact_hyperfine_field_T": null}}}, "structure": {"cell": {"a": 4.964, "c": 9.946}, "sites": [["La", "1a", 0, 0, 0], ["La", "1b", 0, 0, 0.5], ["La", "4i", 0, 0.5, 0.2592], ["Sn", "1c", 0.5, 0.5, 0], ["Ge", "1d", 0.5, 0.5, 0.5]], "relaxed_in": "r²SCAN", "starting_structure": "a calculated one from the Alexandria database"}, "ground_state": {"method": "r²SCAN", "program": "dft", "energy_above_hull_meV_per_atom": 82, "magnetic_order": "ferromagnetic", "kind_of_order_is_decided_in_this_method": false}, "notes_on_the_results": {"notes": ["At Sn, a coarser mesh of k-points changes the quadrupole splitting by 0.01 mm/s.", "At Sn the calculation gives a contact hyperfine field of −2.7 T, counted as positive along the crystal's net spin moment.", "By Löwdin's projections, Sn's valence shell holds 1.36 s and 3.04 p electrons, of which the p orbital along the axis of Vzz holds 1.01 electrons, and the two across it 1.02 each on average. These counts move charge from anions to cations, so they compare only between sites with like neighbours, and to about 0.03 electron. In our tests an imbalance of under 0.2 electron followed the gradient poorly. In a few test crystals an s electron was worth about +3.6 mm/s of shift, and a p electron −0.4.", "The remaining notes are on the crystal's structure and ground state.", "The magnetic order is undecided, since the lowest states are too close to rank with confidence. DFT often gives a metal weak moments that the real one lacks, so this one's may not be real."]}, "run_times": {"this_property": ["r²SCAN single point with electric field gradients, 2 runs (8 atoms, spin-polarised): 71 s (1,620 k-points) and 1.8 min (810 k-points) on 16 vCPUs (AMD EPYC).", "r²SCAN single point (8 atoms, 384 k-points, spin-polarised): 2.9 min on 4 vCPUs (AMD EPYC).", "Together these used 60 vCPU-minutes."]}}